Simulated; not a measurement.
{"formula": "RaMn(PO4)2", "space_group": "C2/m", "property": "electric field gradients and quadrupole couplings", "method": {"name": "r²SCAN+U (U = 1.7 eV on Mn)", "program": "dft", "known_error": "In our tests on 74 crystals, none a known magnet or with a U, 83 quadrupole couplings lay typically 10% from the measured ones, but small ones can be far off, and in four salts with nearly degenerate d orbitals Fe's Mössbauer splittings were mostly 1.6 to 3 times too large."}, "notes": ["The gradients are for atoms at rest. Vzz is the tensor's principal value of largest size. A coupling is the size of eQVzz/h, for the isotope's tabulated quadrupole moment Q (Stone, IAEA, INDC(NDS)-0833, 2021). A site's number counts its element's sites in the structure's order.", "We haven't compared a gradient at Ra with measurement, so the known error doesn't cover it.", "The gradients are those of the magnetic state, whose order, uneven filling of the orbitals or slight distortion can give a site a gradient or an asymmetry that the structure's symmetry forbids. Where it makes a site's atoms differ, the largest is given. An NQR line leaves out the hyperfine field of that order, which would split it.", "The values leave out spin–orbit coupling.", "The remaining notes are on the crystal's structure and ground state.", "Nearly all the compounds of Ra from which the hull is built are copies of like elements' compounds, so a missing competing phase is likelier than usual.", "In our tests on oxides, the gap in r²SCAN with a U missed measured ones by 0.5 eV on average, and was about as often too wide as too narrow.", "r²SCAN+U can choose the wrong magnetic order, or give one to a crystal that really has none."], "structure": {"cell": {"a": 8.04, "b": 5.138, "c": 7.878, "beta": 95.29}, "sites": [["Ra", "2a", 0, 0, 0], ["Mn", "2c", 0, 0, 0.5], ["P", "4i", 0.3705, 0, 0.6902], ["O", "4i", 0.2301, 0, 0.5466], ["O", "4i", 0.3201, 0, 0.8711], ["O", "8j", 0.0178, 0.2553, 0.3278]], "relaxed_in": "r²SCAN+U (U = 1.7 eV on Mn)", "starting_structure": "a guess, made by putting other elements into another crystal's structure, with its cell estimated from like compounds, by learned potentials and a fit to DFT's volumes"}, "values": {"sites": {"Ra": {"Vzz_1e21_V_per_m2": -25.1, "asymmetry": 0.45}, "Mn": {"Vzz_1e21_V_per_m2": -1.99, "asymmetry": 0.29, "Vzz_axis": "towards a neighbouring O", "isotope": "55Mn", "quadrupole_coupling_size_MHz": 15.9, "highest_NQR_line_MHz": 4.69}, "P": {"Vzz_1e21_V_per_m2": -2.2, "asymmetry": 0.17}, "O1": {"Vzz_1e21_V_per_m2": 11.8, "asymmetry": 0.41, "isotope": "17O", "quadrupole_coupling_size_MHz": 7.32, "highest_NQR_line_MHz": 2.13}, "O2": {"Vzz_1e21_V_per_m2": 7.84, "asymmetry": 0.05, "isotope": "17O", "quadrupole_coupling_size_MHz": 4.85, "highest_NQR_line_MHz": 1.45}, "O3": {"Vzz_1e21_V_per_m2": 10.7, "asymmetry": 0.55, "isotope": "17O", "quadrupole_coupling_size_MHz": 6.63, "highest_NQR_line_MHz": 1.89}}}, "ground_state": {"method": "r²SCAN+U", "program": "dft", "energy_above_hull_meV_per_atom": 0, "magnetic_order": "antiferromagnetic"}, "notes_on_the_results": {"notes": ["By Löwdin's projections, Mn's d orbitals hold 4.87 electrons, and dxy + dx²−y² − (dxz + dyz)/2 − dz² is 0.00, with z along the axis of Vzz. These counts move charge from anions to cations, so they compare only between sites with like neighbours, and to about 0.03 electron. A positive imbalance makes Vzz more positive, but uneven p orbitals, which aren't counted, often outweigh it."]}, "run_times": {"this_property": ["r²SCAN+U single point with electric field gradients (24 atoms, 128 k-points, spin-polarised): 28 s on 16 vCPUs (Intel Xeon).", "r²SCAN+U single point (24 atoms, 128 k-points, spin-polarised): 54 s on 16 vCPUs (Intel Xeon).", "Together these used 22 vCPU-minutes."]}}